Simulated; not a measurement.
{"formula": "GeI2", "space_group": "P-3m1", "property": "Bader charges", "method": {"name": "r²SCAN+rVV10, with Bader's analysis of the density", "program": "our DFT code", "known_error": "In our tests on over 100 crystals, our DFT code's and VASP's mean charges of an element differed by 0.01 e in the median, and by about 0.3 e at most, in perchlorates, where our DFT code's match a calculation with all the electrons."}, "notes": ["A Bader charge is not an oxidation state: in a salt it's usually smaller, and in an alloy it also counts how the atoms share the space.", "Our own script averages the atoms' charges, and gives any maximum of the density on a bond between two like atoms of a non-metal or metalloid to those atoms.", "The values leave out spin–orbit coupling.", "The remaining notes are on the crystal's structure and ground state.", "The gap of a halide in r²SCAN+rVV10 is typically 25 to 35% too narrow, by our tests.", "With spin–orbit coupling a gap in r²SCAN+rVV10 is usually too narrow, so it needn't be nearer the real one than the gap without."], "values": {"mean_charges_e": {"Ge": 0.75, "I": -0.37}, "mean_basin_volumes_Å3": {"Ge": 19.2, "I": 43.6}}, "structure": {"cell": {"a": 4.223, "c": 6.895}, "sites": [["Ge", "1a", 0, 0, 0], ["I", "2d", "1/3", "2/3", 0.2534]], "relaxed_in": "r²SCAN+rVV10", "starting_structure": "a calculated one from the Materials Cloud three-dimensional crystals database, as copied in the data set Massive Atomic Diversity"}, "ground_state": {"method": "r²SCAN+rVV10", "program": "our DFT code", "energy_above_hull_meV_per_atom": 0, "magnetic_order": "none"}, "run_times": {"this_property": ["Our DFT code, r²SCAN+rVV10 single point with Bader charges (3 atoms, 450 k-points): 7 s on 4 vCPUs (AMD EPYC)."]}}